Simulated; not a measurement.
{"formula": "Rb2BaPa2S7", "space_group": "I4/mmm", "property": "spin–orbit splittings at the band edges", "method": {"name": "r²SCAN with spin–orbit coupling", "program": "dft", "known_error": "In our tests on 11 semiconductors with no atom heavier than tellurium, r²SCAN's split-off energies were typically 5% under the measured ones (in Carrier and Wei, arXiv:cond-mat/0403409), while its gaps are usually too narrow, and its spin splittings have had only one test against measurement (Sakano et al., arXiv:1205.3005)."}, "notes": ["The bands, and so the gap, were made self-consistent with spin–orbit coupling, with no atom moved.", "The crystal has an inversion, which with time reversal keeps every level twofold, so no band's spins are split.", "Coordinates of k are in the reciprocal axes of the conventional cell.", "The remaining notes are on the crystal's structure and ground state.", "Few compounds of Pa have been made, so a missing competing phase is likelier than usual.", "The gap in r²SCAN+rVV10 is typically 20 to 30% too narrow, by our tests.", "With spin–orbit coupling a gap in r²SCAN+rVV10 is usually too narrow, so it needn't be nearer the real one than the gap without."], "caution": "Some of these results are doubtful; see the notes after them.", "structure": {"cell": {"a": 5.242, "c": 26.787}, "sites": [["Rb", "4e", 0, 0, 0.1853], ["Ba", "2a", 0, 0, 0], ["Pa", "4e", 0, 0, 0.4012], ["S", "2b", 0, 0, 0.5], ["S", "4e", 0, 0, 0.3087], ["S", "8g", 0, 0.5, 0.0875]], "relaxed_in": "r²SCAN+rVV10", "starting_structure": "a calculated one from the Alexandria database"}, "values": {"r²SCAN_gap_without_the_coupling_eV": 1.65, "r²SCAN_gap_with_the_coupling_eV": 1.45, "valence_top_at": "zone-boundary point k = (0.5, 0.5, 0)", "conduction_bottom_at": "zone-boundary point k = (0.5, 0.5, 0)", "valence_spin_splitting_meV": 0, "valence_spin_splitting_coefficient_α_eV_Å": 0, "conduction_spin_splitting_meV": 0, "conduction_spin_splitting_coefficient_α_eV_Å": 0}, "ground_state": {"method": "r²SCAN+rVV10", "program": "dft", "energy_above_hull_meV_per_atom": 10, "magnetic_order": "none"}, "notes_on_the_results": {"notes": ["Without the coupling, the conduction edge at Γ has three levels within 103 meV. With it, the second pair of levels there lies 104 meV higher than the first, and the third 259 meV higher. The closest fit to one threefold level has a split-off energy of 191 meV, with the reverse of the coupling's sign in p orbitals. That doesn't count as a value, since they may be unrelated f levels of Pa.", "Without the coupling, the valence edge isn't a threefold level that lies clear of the other bands, so it gets no split-off energy."]}, "run_times": {"this_property": ["r²SCAN single point, 2 runs (12 atoms): 10 s (25 k-points) and 13 s (100 k-points) on 4 vCPUs (Intel Xeon).", "r²SCAN single point with band energies, 2 runs (12 atoms, 25 k-points): 23 s (bands at 11 k-points) and 24 s (bands at 31 k-points) on 4 vCPUs (Intel Xeon).", "r²SCAN+SOC single point with band energies (12 atoms, 25 k-points, with a search for the band edges over many further k-points): 21 s on 16 vCPUs (Intel Xeon).", "Together these used 10 vCPU-minutes."]}}